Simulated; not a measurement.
{"formula": "Li3As", "space_group": "P6_3/mmc", "property": "Seebeck coefficient against doping and temperature", "of": {"carriers": "holes"}, "method": {"name": "Boltzmann equation at a constant relaxation time, on HSE06's bands with spin–orbit coupling, as our own script fitted them to its levels and r²SCAN's", "program": "The DFT code and BoltzTraP2 26.3.1", "known_error": "In our tests on 16 doped crystals with gaps under 1 eV in r²SCAN, it missed 66 measured coefficients by 20 μV/K in the median, and nine in ten by under 70."}, "notes": ["BoltzTraP2 interpolated the bands from 102 k-points that symmetry leaves distinct, and misses further points near the edges by about 2 meV.", "Each mass is that of one parabolic band with as many holes and the same conductivity or Seebeck coefficient.", "The values without an axis are for grains of all orientations side by side.", "While one sign of carrier conducts, the coefficient depends on how the relaxation time changes with energy, and not on its length. The second set of values has scattering in proportion to the density of states, which in doped crystals missed measurements by more, nearly always falling short, and sometimes had the wrong sign.", "Doping only moves the Fermi level in the static crystal's bands, which is crude at 10²¹ per cm³. Phonon drag and polarons are left out, and whether the crystal can be so doped or so heated isn't calculated."], "caution": "Some of these results are doubtful; see the notes after them.", "structure": {"cell": {"a": 4.353, "c": 7.772}, "sites": [["Li", "2b", 0, 0, 0.25], ["Li", "4f", "1/3", "2/3", 0.5848], ["As", "2c", "1/3", "2/3", 0.25]], "relaxed_in": "r²SCAN", "starting_structure": "a measured one from the Crystallography Open Database"}, "values": {"net_doping_per_cm3": [1e+18, 1e+19, 1e+20, 1e+21], "seebeck_coefficient_microvolt_per_K": {"300 K": [442, 252, 109, 44], "600 K": [572, 376, 204, 84], "900 K": [632, 455, 268, 118]}, "seebeck_coefficient_with_scattering_by_density_of_states_microvolt_per_K": {"300 K": [370, 182, 50, 24], "600 K": [480, 286, 120, 46], "900 K": [504, 357, 178, 66]}, "seebeck_coefficient_by_axis_microvolt_per_K": {"a": {"300 K": [439, 248, 106, 46], "600 K": [568, 373, 202, 87], "900 K": [638, 455, 269, 121]}, "c": {"300 K": [472, 281, 130, 29], "600 K": [593, 397, 214, 63], "900 K": [595, 455, 263, 98]}}, "conductivity_over_relaxation_time_1e18_per_ohm_m_s": {"300 K": [0.043, 0.42, 3.4, 32], "600 K": [0.036, 0.35, 3.3, 32], "900 K": [0.034, 0.33, 3.2, 31]}, "conductivity_over_relaxation_time_by_axis_1e18_per_ohm_m_s": {"a": {"300 K": [0.058, 0.56, 4.4, 42], "600 K": [0.047, 0.46, 4.3, 41], "900 K": [0.044, 0.43, 4.2, 41]}, "c": {"300 K": [0.013, 0.13, 1.4, 13], "600 K": [0.014, 0.14, 1.4, 13], "900 K": [0.014, 0.14, 1.4, 12]}}, "undoped_seebeck_coefficient_microvolt_per_K": {"600 K": -461, "900 K": -326}, "undoped_seebeck_coefficient_with_scattering_by_density_of_states_microvolt_per_K": {"600 K": -732, "900 K": -550}, "undoped_seebeck_coefficient_by_axis_microvolt_per_K": {"a": {"600 K": -265, "900 K": -184}, "c": {"600 K": -842, "900 K": -595}}, "undoped_conductivity_over_relaxation_time_1e18_per_ohm_m_s": {"600 K": 0.00013, "900 K": 0.0082}, "undoped_conductivity_over_relaxation_time_by_axis_1e18_per_ohm_m_s": {"a": {"600 K": 0.00013, "900 K": 0.008}, "c": {"600 K": 0.00013, "900 K": 0.0084}}, "undoped_carriers_of_each_sign_per_cm3": {"600 K": 990000000000000.0, "900 K": 6.6e+16}, "fermi_level_below_the_valence_band_top_eV": {"300 K": [-0.07, 0.0, 0.09, 0.32], "600 K": [-0.2, -0.08, 0.06, 0.31], "900 K": [-0.37, -0.19, 0.01, 0.3]}, "conductivity_mass_in_electron_masses": {"300 K": [0.65, 0.67, 0.83, 0.88], "600 K": [0.79, 0.8, 0.85, 0.89], "900 K": [0.85, 0.85, 0.87, 0.9]}, "seebeck_mass_in_electron_masses": {"300 K": [0.67, 0.69, 0.86, 1.5], "600 K": [0.92, 0.93, 1.1, 1.5], "900 K": [1.1, 1.1, 1.2, 1.5]}, "highest_power_factor_over_relaxation_time_1e10_W_per_m_K2_s": {"300 K": 6.8, "600 K": 23, "900 K": 44}, "doping_at_that_power_factor_per_cm3": {"300 K": 6e+20, "600 K": 8e+20, "900 K": 1e+21}, "seebeck_coefficient_at_that_power_factor_microvolt_per_K": {"300 K": 60, "600 K": 95, "900 K": 118}, "with_a_coefficient_of_at_least_100_microvolt_per_K": {"highest_power_factor_over_relaxation_time_1e10_W_per_m_K2_s": {"300 K": 4.3, "600 K": 23}, "doping_at_that_power_factor_per_cm3": {"300 K": 1e+20, "600 K": 7e+20}, "seebeck_coefficient_at_that_power_factor_microvolt_per_K": {"300 K": 100, "600 K": 100}}, "gap_of_these_bands_eV": 1.08}, "ground_state": {"method": "r²SCAN", "program": "dft", "energy_above_hull_meV_per_atom": 0, "magnetic_order": "none"}, "notes_on_the_results": {"notes": ["The bands are r²SCAN's, corrected by a fit to HSE06's own levels at 51 k-points. Near the edges the fit misses a point that is left out of it by about 1 meV, on average.", "The bands have a gap of 1.08 eV, against a gap of 0.96 eV in r²SCAN with spin–orbit coupling.", "Within 0.3 eV of their top, the valence bands have maxima at Γ (one valley) and at Γ (one valley, 0.16 eV lower).", "The undoped crystal's own electrons and holes change the coefficient by 10 μV/K or more up to 10¹⁸ per cm³ at 900 K, and the second set's often at heavier doping and lower temperature too. Those values hang on the gap, and on giving electrons and holes the same relaxation time.", "The undoped values hang on the gap, and the coefficient above all on the assumption that electrons and holes have the same relaxation time. At 600 and 900 K they hold only for a perfect crystal, since a real one's defects can outnumber so few carriers. At 600 K the coefficient can be tens of μV/K off, since the sums count no state over 18 kT from the Fermi level. At 300 K the gap is too wide for the sums to give them.", "The highest power factor is sought among the dopings of 10¹⁷ to 10²¹ per cm³ that give the coefficient the carriers' own sign, and leave the Fermi level within 0.5 eV of the gap. At 900 K it is still rising at one of those limits. At 300 and 600 K its coefficient is under 100 μV/K in size, so the carriers' own conduction of heat would leave a poor thermoelectric.", "The remaining notes are on the crystal's structure and ground state.", "Learned potentials relaxed some other structures of this formula and put them higher, and DFT didn't calculate them, so one may still be lower.", "At its size, the gap in r²SCAN is typically 20 to 40% too narrow, by our tests, and can be under half the real one."]}, "run_times": {"this_property": ["r²SCAN+SOC single point with band energies, 2 runs (8 atoms, 81 k-points): 7 s (bands at 36 k-points) and 10 s (bands at 80 k-points) on 16 vCPUs (AMD EPYC).", "r²SCAN+SOC single point with band energies, 3 runs (8 atoms, 81 k-points): from 6 s (bands at 3 k-points) to 9 s (bands at 10 k-points) on 4 vCPUs (AMD EPYC), summing to 23 s.", "Gaussian-process model of a hybrid's correction to the bands, 3 runs: 1 s each on 4 vCPUs (AMD EPYC), summing to 3 s.", "HSE06+SOC single point with band energies, 2 runs (8 atoms, 75 k-points, light settings): 56 s (bands at 18 k-points) and 67 s (bands at 23 k-points) on 16 vCPUs (AMD EPYC).", "BoltzTraP2, band interpolation and Boltzmann transport (8 atoms, 6 bands, 102 irreducible k-points): 5 s on 4 vCPUs (AMD EPYC).", "BoltzTraP2, band interpolation and search for valleys (8 atoms, 6 bands, 102 irreducible k-points): 3 s on 4 vCPUs (AMD EPYC).", "Together these used 40 vCPU-minutes."]}}